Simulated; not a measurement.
{"material": "amorphous Nb₀.₈Zr₀.₂O₂.₄ on GaN", "family": "amorphous insulators on GaN and silicon carbide", "design": {"channel": "GaN", "host": "Nb", "guest": "Zr", "share": 0.2, "nitrogen": 0}, "what": "one cell of amorphous Nb₀.₈Zr₀.₂O₂.₄", "formula": "Nb24Zr6O72", "method": "Quenched from the melt with the learned potential PET-MAD, which also gave the vibrations, and relaxed with its cell in r²SCAN (our DFT code). The gap with vibrations is from one snapshot, so its difference from the gap at rest is noisy. A gap is at Γ. It passes over one filled level for every 20 anions, and up to as many empty ones that are spread over fewer than ten atoms. Our DFT code is version 0.2.0, and VASP is version 6.6.1, in our patched build r10. PET-MAD gives forces in two ways, as the gradient of its energy and by a quicker direct prediction, which needn't agree with it. This cell was quenched with the gradient, and the glasses in the method's own check against measurements with the direct forces. The optical permittivity is from r²SCAN in VASP.", "check_against_measurements": {"summary": "Barriers for holes were compared with 18 photoemission values from three groups, mostly of simple oxides on GaN. A change of insulator within one group's values was 0.63 eV off, against 1.03 eV for predicting no change, but among the metal oxides alone it was hardly better than predicting no change. Barriers for electrons failed the same check (1.6 eV off, no better than no change), and oxynitrides, the interface's own dipole and the other properties are unchecked.", "properties": {"barrier for holes": {"bar": "missed, with an error in a change of 0.63 eV, where 0.5 was allowed and predicting no change gives 1.03", "least_change_taken_as_resolved": "0.65 eV"}}, "failed": {"barrier for electrons": "an error in a change of 1.63 eV, against a bar of 0.50 and 1.60 for predicting no change"}}, "known_limit": "Against 12 measured cases on GaN and SiC, ten of this method's conduction edges were within about 0.8 eV, as often high as low. MgO's was about 3 eV too low, and that of an oxide of Al and Ti 1.5 eV too high. So a change in the barrier for electrons between insulators was no better than predicting none.", "caveats": ["By our own rule, a cell is partly crystallised if its cations' strongest Bragg peak is over half a perfect crystal's. Glassy ones have 0.15 to 0.4 of it, and some lie between.", "The hybrid's gaps of these glasses can miss those of real films by about 2 eV either way. Silica's is 9.9 eV against a measured 8.9 (Afanas'ev and Stesmans, 2000), and MgO's barriers on GaN are 2.3 eV for holes and 0.1 for electrons, against a measured 1.2 and 2.8 (Supardan and colleagues, 2019)."], "quench_ps": 13.8, "partly_crystallised": false, "density_g_cm3": 3.803, "optical_permittivity_zz": 3.812, "gap_ev": {"r2scan": 3.551, "hse06": 4.599, "dielectric_dependent_pbe0": 5.476, "dielectric_dependent_pbe0_with_vibrations": 5.184}, "cations": {"Nb": {"anions_around": 5.333, "median_bond_angstrom": 1.944}, "Zr": {"anions_around": 5.667, "median_bond_angstrom": 2.098}}, "largest_force_left_ev_angstrom": 0.048, "structure_from_learned_potential": {"lattice_angstrom": [[12.023, 0.0, 0.0], [0.0, 12.023, 0.0], [0.0, 0.0, 12.023]], "sites_fractional": [["O", 0.4313, 0.216, 0.8598], ["O", 0.6674, 0.1038, 0.4869], ["O", 0.1918, 0.176, 0.1628], ["O", 0.6885, 0.7921, 0.9804], ["Zr", 0.4007, 0.6682, 0.7572], ["O", 0.1032, 0.7677, 0.7917], ["O", 0.8083, 0.9139, 0.1801], ["O", 0.4582, 0.8009, 0.6506], ["O", 0.6925, 0.34, 0.7009], ["Zr", 0.837, 0.8507, 0.0213], ["Nb", 0.944, 0.9253, 0.2633], ["Nb", 0.4153, 0.4543, 0.1125], ["O", 0.633, 0.0329, 0.0593], ["O", 0.9373, 0.17, 0.0678], ["Nb", 0.0159, 0.6564, 0.8505], ["O", 0.6852, 0.5467, 0.6894], ["O", 0.0924, 0.9813, 0.2113], ["Nb", 0.3528, 0.373, 0.8342], ["O", 0.2507, 0.4647, 0.166], ["O", 0.9586, 0.0907, 0.5049], ["O", 0.2396, 0.2818, 0.7673], ["O", 0.4393, 0.595, 0.0739], ["O", 0.1655, 0.6778, 0.1444], ["O", 0.108, 0.195, 0.9389], ["Nb", 0.2684, 0.0454, 0.211], ["O", 0.4029, 0.0494, 0.6552], ["Nb", 0.9955, 0.9944, 0.6397], ["Nb", 0.133, 0.7689, 0.4656], ["O", 0.5924, 0.4665, 0.4709], ["O", 0.0404, 0.6646, 0.5356], ["O", 0.4561, 0.4378, 0.2691], ["O", 0.4794, 0.9705, 0.9058], ["O", 0.6028, 0.1079, 0.7397], ["O", 0.019, 0.51, 0.2441], ["Zr", 0.802, 0.4527, 0.7644], ["Nb", 0.1181, 0.5238, 0.1255], ["O", 0.5495, 0.3902, 0.0696], ["Nb", 0.9174, 0.4015, 0.3216], ["Nb", 0.0586, 0.2441, 0.1085], ["Zr", 0.7849, 0.0966, 0.1133], ["O", 0.5465, 0.2904, 0.5646], ["O", 0.4887, 0.3972, 0.7583], ["Nb", 0.6609, 0.1932, 0.627], ["O", 0.902, 0.0859, 0.2607], ["O", 0.0839, 0.5837, 0.9658], ["Zr", 0.004, 0.5052, 0.5705], ["Nb", 0.5023, 0.9611, 0.0696], ["Nb", 0.8112, 0.0935, 0.3973], ["Nb", 0.5784, 0.6852, 0.0071], ["O", 0.256, 0.9049, 0.6808], ["O", 0.7302, 0.2469, 0.0852], ["O", 0.8951, 0.4995, 0.4411], ["O", 0.8394, 0.0002, 0.9796], ["O", 0.3524, 0.0813, 0.3294], ["O", 0.341, 0.379, 0.9878], ["O", 0.8708, 0.9408, 0.6797], ["O", 0.6944, 0.0924, 0.2861], ["O", 0.012, 0.2919, 0.2517], ["O", 0.8022, 0.4205, 0.2246], ["O", 0.2704, 0.6724, 0.6422], ["O", 0.2727, 0.883, 0.2053], ["O", 0.0706, 0.8845, 0.558], ["Nb", 0.4522, 0.0809, 0.8014], ["Nb", 0.2132, 0.8842, 0.8251], ["O", 0.6695, 0.582, 0.0719], ["Zr", 0.7156, 0.4076, 0.0719], ["O", 0.4502, 0.5603, 0.6201], ["O", 0.2329, 0.6325, 0.4265], ["O", 0.4956, 0.8069, 0.0801], ["O", 0.2752, 0.0491, 0.8444], ["O", 0.0355, 0.348, 0.4813], ["O", 0.9051, 0.732, 0.915], ["O", 0.5203, 0.9744, 0.2371], ["O", 0.0606, 0.3904, 0.0524], ["O", 0.9466, 0.5625, 0.7395], ["O", 0.8523, 0.2538, 0.4172], ["O", 0.8139, 0.1819, 0.6327], ["O", 0.1663, 0.4757, 0.6002], ["O", 0.0565, 0.8101, 0.339], ["O", 0.3592, 0.4115, 0.4797], ["Nb", 0.9548, 0.2462, 0.5629], ["Nb", 0.4865, 0.3711, 0.4057], ["O", 0.5311, 0.6479, 0.8646], ["O", 0.3699, 0.0519, 0.0933], ["O", 0.4913, 0.9677, 0.4682], ["O", 0.8577, 0.9377, 0.3985], ["Nb", 0.3839, 0.9071, 0.5743], ["O", 0.7893, 0.4335, 0.9228], ["Nb", 0.2867, 0.5529, 0.5462], ["Nb", 0.1555, 0.1506, 0.8086], ["O", 0.0787, 0.0, 0.7835], ["Nb", 0.143, 0.8308, 0.133], ["O", 0.1634, 0.8802, 0.9911], ["O", 0.0508, 0.1743, 0.6747], ["O", 0.9144, 0.375, 0.6569], ["O", 0.2773, 0.8499, 0.4726], ["Nb", 0.5351, 0.0665, 0.3559], ["O", 0.318, 0.5214, 0.8073], ["O", 0.9785, 0.8185, 0.133], ["O", 0.3246, 0.7841, 0.8562], ["Nb", 0.5734, 0.4524, 0.6342], ["O", 0.5116, 0.2244, 0.352]]}, "structure_after_r2scan": {"lattice_angstrom": [[12.076, 0.032, -0.194], [0.032, 12.1, 0.302], [-0.194, 0.302, 11.751]], "sites_fractional": [["O", 0.4324, 0.2117, 0.8635], ["O", 0.6763, 0.1062, 0.4923], ["O", 0.1886, 0.1763, 0.1697], ["O", 0.6877, 0.7946, 0.9822], ["Zr", 0.3992, 0.662, 0.756], ["O", 0.1046, 0.772, 0.7868], ["O", 0.8081, 0.9222, 0.1736], ["O", 0.4577, 0.8013, 0.6557], ["O", 0.6977, 0.3383, 0.703], ["Zr", 0.8346, 0.8609, 0.0119], ["Nb", 0.945, 0.9286, 0.2601], ["Nb", 0.4133, 0.4568, 0.1043], ["O", 0.6276, 0.0304, 0.0568], ["O", 0.9215, 0.1916, 0.0597], ["Nb", 0.0088, 0.6665, 0.8426], ["O", 0.6833, 0.5444, 0.6912], ["O", 0.0826, 0.988, 0.2055], ["Nb", 0.3516, 0.3637, 0.8363], ["O", 0.2537, 0.4683, 0.1666], ["O", 0.9555, 0.0916, 0.5096], ["O", 0.2363, 0.278, 0.7712], ["O", 0.4307, 0.5979, 0.0589], ["O", 0.1602, 0.6774, 0.1486], ["O", 0.106, 0.1827, 0.9471], ["Nb", 0.2686, 0.0459, 0.2126], ["O", 0.406, 0.0536, 0.6553], ["Nb", 0.0026, 0.9864, 0.6403], ["Nb", 0.1402, 0.7688, 0.4685], ["O", 0.5889, 0.4675, 0.47], ["O", 0.0462, 0.6649, 0.537], ["O", 0.467, 0.4363, 0.261], ["O", 0.4739, 0.961, 0.9082], ["O", 0.6079, 0.1072, 0.7506], ["O", 0.0203, 0.5044, 0.2401], ["Zr", 0.8066, 0.4516, 0.7643], ["Nb", 0.1187, 0.5238, 0.1233], ["O", 0.5417, 0.3982, 0.0483], ["Nb", 0.9189, 0.3983, 0.3229], ["Nb", 0.0524, 0.2453, 0.1083], ["Zr", 0.7796, 0.1013, 0.1048], ["O", 0.5482, 0.2878, 0.5672], ["O", 0.4892, 0.3934, 0.7594], ["Nb", 0.6661, 0.1922, 0.6339], ["O", 0.8979, 0.0916, 0.2577], ["O", 0.0773, 0.5894, 0.9629], ["Zr", 0.006, 0.5054, 0.5691], ["Nb", 0.5018, 0.9557, 0.0794], ["Nb", 0.8151, 0.0919, 0.3971], ["Nb", 0.5774, 0.6879, 0.0087], ["O", 0.2603, 0.9105, 0.6816], ["O", 0.7078, 0.2463, 0.0851], ["O", 0.8972, 0.5032, 0.4353], ["O", 0.8315, 0.0129, 0.9686], ["O", 0.3571, 0.0789, 0.3319], ["O", 0.33, 0.3717, 0.9901], ["O", 0.881, 0.9274, 0.6796], ["O", 0.6923, 0.0896, 0.2865], ["O", 0.0109, 0.2905, 0.253], ["O", 0.8, 0.414, 0.2236], ["O", 0.2681, 0.6741, 0.631], ["O", 0.2619, 0.8838, 0.2223], ["O", 0.077, 0.8841, 0.5545], ["Nb", 0.4549, 0.0789, 0.804], ["Nb", 0.2198, 0.8809, 0.8291], ["O", 0.6638, 0.5807, 0.0794], ["Zr", 0.7084, 0.4065, 0.07], ["O", 0.4494, 0.5621, 0.6165], ["O", 0.234, 0.6366, 0.4154], ["O", 0.5012, 0.8016, 0.0929], ["O", 0.2781, 0.0457, 0.8481], ["O", 0.0326, 0.3493, 0.4807], ["O", 0.9029, 0.7459, 0.9048], ["O", 0.5196, 0.9729, 0.2446], ["O", 0.0669, 0.3896, 0.0491], ["O", 0.9428, 0.5667, 0.7347], ["O", 0.8514, 0.2548, 0.4187], ["O", 0.8196, 0.183, 0.6434], ["O", 0.1698, 0.4738, 0.5937], ["O", 0.0595, 0.811, 0.3355], ["O", 0.3606, 0.414, 0.4739], ["Nb", 0.9533, 0.2464, 0.5682], ["Nb", 0.4868, 0.3697, 0.4065], ["O", 0.5358, 0.6523, 0.861], ["O", 0.3662, 0.0453, 0.0929], ["O", 0.5034, 0.9694, 0.479], ["O", 0.8649, 0.9392, 0.4003], ["Nb", 0.386, 0.911, 0.5751], ["O", 0.7921, 0.4355, 0.9265], ["Nb", 0.2888, 0.553, 0.5398], ["Nb", 0.1557, 0.1449, 0.8154], ["O", 0.0824, 0.9944, 0.79], ["Nb", 0.1394, 0.8286, 0.1401], ["O", 0.17, 0.8782, 0.9951], ["O", 0.0563, 0.1691, 0.6743], ["O", 0.9207, 0.3741, 0.6614], ["O", 0.2822, 0.8543, 0.4712], ["Nb", 0.5406, 0.0688, 0.3603], ["O", 0.3199, 0.5134, 0.8007], ["O", 0.9753, 0.8242, 0.1288], ["O", 0.323, 0.7707, 0.8589], ["Nb", 0.5725, 0.4507, 0.6375], ["O", 0.5119, 0.2236, 0.3538]]}, "run_times": ["r²SCAN and HSE06 on the channel's crystal in our DFT code (4 atoms): 11 s on 16 vCPUs (Intel Xeon).", "melt and quench of the insulator on the channel with PET-MAD, 10 runs (279 atoms): 757 to 2,147 s each on 16 vCPUs (AMD EPYC, Intel Xeon).", "r²SCAN relaxation of the stack in our DFT code, 10 runs (369 atoms): 416 to 906 s each on 16 vCPUs (AMD EPYC, Intel Xeon).", "melt, quench and vibrations of the glass with PET-MAD, on its energy's gradient, 6 runs (102 atoms): 3,390 to 3,576 s each on 4 vCPUs (AMD EPYC).", "r²SCAN relaxation of the glass in our DFT code, 6 runs (102 atoms): 230 to 546 s each on 16 vCPUs (AMD EPYC, Intel Xeon).", "levels of the glass in our DFT code, once with HSE06 and twice with dielectric-dependent PBE0, 6 runs (102 atoms): 256 to 378 s each on 16 vCPUs (AMD EPYC, Intel Xeon)."]}